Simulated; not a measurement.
{"material": "amorphous Ga₀.₈Si₀.₂O₁.₃₇N₀.₁₅ on GaN", "family": "amorphous insulators on GaN and silicon carbide", "design": {"channel": "GaN", "host": "Ga", "guest": "Si", "share": 0.2, "nitrogen": 0.1}, "what": "one periodic stack of amorphous Ga₀.₈Si₀.₂O₁.₃₇N₀.₁₅ and GaN(0001), with two interfaces", "formula": "Ga160H18N128O77Si10", "method": "Quenched from the melt with the learned potential PET-MAD, and partly relaxed in r²SCAN with the channel's inner planes held. The barriers use this stack's line-up, HSE06 edges for the channel, and dielectric-dependent PBE0 edges for the vibrating glass. The channel is two mirrored halves, whose backs are capped with hydrogen and face each other across a gap.", "check_against_measurements": {"summary": "Barriers for holes were compared with 18 photoemission values from three groups, mostly of simple oxides on GaN. A change of insulator within one group's values was 0.63 eV off, against 1.03 eV for predicting no change, but among the metal oxides alone it was hardly better than predicting no change. Barriers for electrons failed the same check (1.6 eV off, no better than no change), and oxynitrides, the interface's own dipole and the other properties are unchecked.", "properties": {"barrier for holes": {"bar": "missed, with an error in a change of 0.63 eV, where 0.5 was allowed and predicting no change gives 1.03", "least_change_taken_as_resolved": "0.65 eV"}}, "failed": {"barrier for electrons": "an error in a change of 1.63 eV, against a bar of 0.50 and 1.60 for predicting no change"}}, "known_limit": "Against 12 measured cases on GaN and SiC, ten of this method's conduction edges were within about 0.8 eV, as often high as low. MgO's was about 3 eV too low, and that of an oxide of Al and Ti 1.5 eV too high. So a change in the barrier for electrons between insulators was no better than predicting none.", "caveats": ["By our own rule, a cell is partly crystallised if its cations' strongest Bragg peak is over half a perfect crystal's. Glassy ones have 0.15 to 0.4 of it, and some lie between.", "The hybrid's gaps of these glasses can miss those of real films by about 2 eV either way. Silica's is 9.9 eV against a measured 8.9 (Afanas'ev and Stesmans, 2000), and MgO's barriers on GaN are 2.3 eV for holes and 0.1 for electrons, against a measured 1.2 and 2.8 (Supardan and colleagues, 2019)."], "against_photoemission": "This very pair wasn't compared. In the check's Ga₂O₃ on GaN, the insulator's conduction edge over the channel's valence edge is 0.38 eV below one group's measured value, and the barrier for holes is within 0.1 eV of one group's measured value. Nitrogen moves the valence edge, and this design may miss by another amount.", "quench_ps": 14.1, "partly_crystallised": false, "strongest_bragg_peak_of_the_cations": 0.175, "barriers_ev": {"electrons": 0.571, "holes": 1.375}, "r2scan_gap_at_one_k_point_ev": 0.84, "largest_force_left_ev_angstrom": 0.109, "structure_from_learned_potential": {"lattice_angstrom": [[9.567, 5.524, 0.0], [-9.567, 5.524, 0.0], [0.0, 0.0, 47.397]], "sites_fractional": [["Ga", 0.0104, 0.5034, 0.5912], ["Ga", 0.1677, 0.8332, 0.5918], ["Ga", 0.0002, 0.9972, 0.5896], ["Ga", 0.1677, 0.3332, 0.5913], ["Ga", 0.3416, 0.6691, 0.5922], ["Ga", 0.3331, 0.1644, 0.5922], ["Ga", 0.499, 0.4949, 0.5924], ["Ga", 0.67, 0.8271, 0.5918], ["Ga", 0.5065, 0.9983, 0.5923], ["Ga", 0.6684, 0.3327, 0.596], ["Ga", 0.8377, 0.6633, 0.5893], ["Ga", 0.8404, 0.1711, 0.5877], ["N", 0.1773, 0.6723, 0.5783], ["N", 0.3394, 0.9999, 0.5794], ["N", 0.1672, 0.165, 0.5777], ["N", 0.3355, 0.5006, 0.5786], ["N", 0.5075, 0.8347, 0.5783], ["N", 0.5032, 0.3301, 0.5798], ["N", 0.6669, 0.6594, 0.5779], ["N", 0.8328, 0.9969, 0.5778], ["N", 0.6673, 0.1683, 0.5794], ["N", 0.8343, 0.4933, 0.5789], ["N", 0.0021, 0.8324, 0.577], ["N", 0.0076, 0.3386, 0.5764], ["Ga", 0.1684, 0.6676, 0.5373], ["Ga", 0.3342, 0.0001, 0.5377], ["Ga", 0.167, 0.1668, 0.5369], ["Ga", 0.3336, 0.5003, 0.5374], ["Ga", 0.5009, 0.8336, 0.5372], ["Ga", 0.5012, 0.3331, 0.538], ["Ga", 0.6661, 0.6654, 0.537], ["Ga", 0.8328, 0.9987, 0.5366], ["Ga", 0.6656, 0.1675, 0.5376], ["Ga", 0.8327, 0.4977, 0.5376], ["Ga", 0.0005, 0.8332, 0.5364], ["Ga", 0.002, 0.335, 0.5361], ["N", 0.0, 0.5, 0.5237], ["N", 0.1667, 0.8333, 0.5237], ["N", 0.0, 0.0, 0.5237], ["N", 0.1667, 0.3333, 0.5237], ["N", 0.3333, 0.6667, 0.5237], ["N", 0.3333, 0.1667, 0.5237], ["N", 0.5, 0.5, 0.5237], ["N", 0.6667, 0.8333, 0.5237], ["N", 0.5, 0.0, 0.5237], ["N", 0.6667, 0.3333, 0.5237], ["N", 0.8333, 0.6667, 0.5237], ["N", 0.8333, 0.1667, 0.5237], ["Ga", 0.0, 0.5, 0.4824], ["Ga", 0.1667, 0.8333, 0.4824], ["Ga", 0.0, 0.0, 0.4824], ["Ga", 0.1667, 0.3333, 0.4824], ["Ga", 0.3333, 0.6667, 0.4824], ["Ga", 0.3333, 0.1667, 0.4824], ["Ga", 0.5, 0.5, 0.4824], ["Ga", 0.6667, 0.8333, 0.4824], ["Ga", 0.5, 0.0, 0.4824], ["Ga", 0.6667, 0.3333, 0.4824], ["Ga", 0.8333, 0.6667, 0.4824], ["Ga", 0.8333, 0.1667, 0.4824], ["N", 0.1667, 0.6667, 0.4689], ["N", 0.3333, 1.0, 0.4689], ["N", 0.1667, 0.1667, 0.4689], ["N", 0.3333, 0.5, 0.4689], ["N", 0.5, 0.8333, 0.4689], ["N", 0.5, 0.3333, 0.4689], ["N", 0.6667, 0.6667, 0.4689], ["N", 0.8333, 1.0, 0.4689], ["N", 0.6667, 0.1667, 0.4689], ["N", 0.8333, 0.5, 0.4689], ["N", 0.0, 0.8333, 0.4689], ["N", 1.0, 0.3333, 0.4689], ["Ga", 0.1667, 0.6667, 0.4276], ["Ga", 0.3333, 1.0, 0.4276], ["Ga", 0.1667, 0.1667, 0.4276], ["Ga", 0.3333, 0.5, 0.4276], ["Ga", 0.5, 0.8333, 0.4276], ["Ga", 0.5, 0.3333, 0.4276], ["Ga", 0.6667, 0.6667, 0.4276], ["Ga", 0.8333, 1.0, 0.4276], ["Ga", 0.6667, 0.1667, 0.4276], ["Ga", 0.8333, 0.5, 0.4276], ["Ga", 0.0, 0.8333, 0.4276], ["Ga", 1.0, 0.3333, 0.4276], ["N", 0.0, 0.5, 0.4141], ["N", 0.1667, 0.8333, 0.4141], ["N", 0.0, 0.0, 0.4141], ["N", 0.1667, 0.3333, 0.4141], ["N", 0.3333, 0.6667, 0.4141], ["N", 0.3333, 0.1667, 0.4141], ["N", 0.5, 0.5, 0.4141], ["N", 0.6667, 0.8333, 0.4141], ["N", 0.5, 0.0, 0.4141], ["N", 0.6667, 0.3333, 0.4141], ["N", 0.8333, 0.6667, 0.4141], ["N", 0.8333, 0.1667, 0.4141], ["Ga", 0.0, 0.5, 0.3728], ["Ga", 0.1667, 0.8333, 0.3728], ["Ga", 0.0, 0.0, 0.3728], ["Ga", 0.1667, 0.3333, 0.3728], ["Ga", 0.3333, 0.6667, 0.3728], ["Ga", 0.3333, 0.1667, 0.3728], ["Ga", 0.5, 0.5, 0.3728], ["Ga", 0.6667, 0.8333, 0.3728], ["Ga", 0.5, 0.0, 0.3728], ["Ga", 0.6667, 0.3333, 0.3728], ["Ga", 0.8333, 0.6667, 0.3728], ["Ga", 0.8333, 0.1667, 0.3728], ["N", 0.1667, 0.6667, 0.3593], ["N", 0.3333, 1.0, 0.3593], ["N", 0.1667, 0.1667, 0.3593], ["N", 0.3333, 0.5, 0.3593], ["N", 0.5, 0.8333, 0.3593], ["N", 0.5, 0.3333, 0.3593], ["N", 0.6667, 0.6667, 0.3593], ["N", 0.8333, 1.0, 0.3593], ["N", 0.6667, 0.1667, 0.3593], ["N", 0.8333, 0.5, 0.3593], ["N", 0.0, 0.8333, 0.3593], ["N", 1.0, 0.3333, 0.3593], ["H", 0.3333, 1.0, 0.3378], ["H", 0.1667, 0.1667, 0.3378], ["H", 0.3333, 0.5, 0.3378], ["H", 0.5, 0.8333, 0.3378], ["H", 0.6667, 0.6667, 0.3378], ["H", 0.6667, 0.1667, 0.3378], ["H", 0.8333, 0.5, 0.3378], ["H", 0.0, 0.8333, 0.3378], ["H", 1.0, 0.3333, 0.3378], ["Ga", 0.9942, 0.4935, 0.0014], ["Ga", 0.1604, 0.8285, 0.9979], ["Ga", 0.9974, 1.0, 0.9982], ["Ga", 0.1604, 0.3327, 0.0036], ["Ga", 0.3289, 0.6662, 0.0003], ["Ga", 0.3237, 0.1621, 0.0009], ["Ga", 0.4885, 0.4946, 0.9994], ["Ga", 0.6591, 0.8254, 0.994], ["Ga", 0.4947, 0.0067, 0.9999], ["Ga", 0.6623, 0.3366, 0.0013], ["Ga", 0.83, 0.6662, 1.0], ["Ga", 0.8282, 0.1638, 0.9996], ["N", 0.1606, 0.6635, 0.0134], ["N", 0.3245, 0.9951, 0.0138], ["N", 0.1606, 0.1645, 0.0144], ["N", 0.3298, 0.5014, 0.0145], ["N", 0.4978, 0.8372, 0.0115], ["N", 0.4924, 0.3304, 0.0133], ["N", 0.6584, 0.6619, 0.0117], ["N", 0.8264, 0.9933, 0.0115], ["N", 0.6633, 0.1688, 0.0135], ["N", 0.8303, 0.5006, 0.0143], ["N", 0.9978, 0.8346, 0.0127], ["N", 0.9912, 0.3284, 0.0153], ["Ga", 0.1661, 0.6669, 0.0545], ["Ga", 0.332, 0.9986, 0.0546], ["Ga", 0.1655, 0.1653, 0.0551], ["Ga", 0.3337, 0.5008, 0.0552], ["Ga", 0.501, 0.8344, 0.0534], ["Ga", 0.499, 0.3332, 0.0547], ["Ga", 0.6656, 0.667, 0.0536], ["Ga", 0.8322, 0.9983, 0.0533], ["Ga", 0.6667, 0.1668, 0.0546], ["Ga", 0.8333, 0.5005, 0.055], ["Ga", 0.0005, 0.8342, 0.054], ["Ga", 0.9982, 0.3325, 0.0556], ["N", 0.0, 0.5, 0.0683], ["N", 0.1667, 0.8333, 0.0683], ["N", 0.0, 0.0, 0.0683], ["N", 0.1667, 0.3333, 0.0683], ["N", 0.3333, 0.6667, 0.0683], ["N", 0.3333, 0.1667, 0.0683], ["N", 0.5, 0.5, 0.0683], ["N", 0.6667, 0.8333, 0.0683], ["N", 0.5, 0.0, 0.0683], ["N", 0.6667, 0.3333, 0.0683], ["N", 0.8333, 0.6667, 0.0683], ["N", 0.8333, 0.1667, 0.0683], ["Ga", 0.0, 0.5, 0.1096], ["Ga", 0.1667, 0.8333, 0.1096], ["Ga", 0.0, 0.0, 0.1096], ["Ga", 0.1667, 0.3333, 0.1096], ["Ga", 0.3333, 0.6667, 0.1096], ["Ga", 0.3333, 0.1667, 0.1096], ["Ga", 0.5, 0.5, 0.1096], ["Ga", 0.6667, 0.8333, 0.1096], ["Ga", 0.5, 0.0, 0.1096], ["Ga", 0.6667, 0.3333, 0.1096], ["Ga", 0.8333, 0.6667, 0.1096], ["Ga", 0.8333, 0.1667, 0.1096], ["N", 0.1667, 0.6667, 0.1231], ["N", 0.3333, 1.0, 0.1231], ["N", 0.1667, 0.1667, 0.1231], ["N", 0.3333, 0.5, 0.1231], ["N", 0.5, 0.8333, 0.1231], ["N", 0.5, 0.3333, 0.1231], ["N", 0.6667, 0.6667, 0.1231], ["N", 0.8333, 1.0, 0.1231], ["N", 0.6667, 0.1667, 0.1231], ["N", 0.8333, 0.5, 0.1231], ["N", 0.0, 0.8333, 0.1231], ["N", 1.0, 0.3333, 0.1231], ["Ga", 0.1667, 0.6667, 0.1644], ["Ga", 0.3333, 1.0, 0.1644], ["Ga", 0.1667, 0.1667, 0.1644], ["Ga", 0.3333, 0.5, 0.1644], ["Ga", 0.5, 0.8333, 0.1644], ["Ga", 0.5, 0.3333, 0.1644], ["Ga", 0.6667, 0.6667, 0.1644], ["Ga", 0.8333, 1.0, 0.1644], ["Ga", 0.6667, 0.1667, 0.1644], ["Ga", 0.8333, 0.5, 0.1644], ["Ga", 0.0, 0.8333, 0.1644], ["Ga", 1.0, 0.3333, 0.1644], ["N", 0.0, 0.5, 0.1779], ["N", 0.1667, 0.8333, 0.1779], ["N", 0.0, 0.0, 0.1779], ["N", 0.1667, 0.3333, 0.1779], ["N", 0.3333, 0.6667, 0.1779], ["N", 0.3333, 0.1667, 0.1779], ["N", 0.5, 0.5, 0.1779], ["N", 0.6667, 0.8333, 0.1779], ["N", 0.5, 0.0, 0.1779], ["N", 0.6667, 0.3333, 0.1779], ["N", 0.8333, 0.6667, 0.1779], ["N", 0.8333, 0.1667, 0.1779], ["Ga", 0.0, 0.5, 0.2192], ["Ga", 0.1667, 0.8333, 0.2192], ["Ga", 0.0, 0.0, 0.2192], ["Ga", 0.1667, 0.3333, 0.2192], ["Ga", 0.3333, 0.6667, 0.2192], ["Ga", 0.3333, 0.1667, 0.2192], ["Ga", 0.5, 0.5, 0.2192], ["Ga", 0.6667, 0.8333, 0.2192], ["Ga", 0.5, 0.0, 0.2192], ["Ga", 0.6667, 0.3333, 0.2192], ["Ga", 0.8333, 0.6667, 0.2192], ["Ga", 0.8333, 0.1667, 0.2192], ["N", 0.1667, 0.6667, 0.2327], ["N", 0.3333, 1.0, 0.2327], ["N", 0.1667, 0.1667, 0.2327], ["N", 0.3333, 0.5, 0.2327], ["N", 0.5, 0.8333, 0.2327], ["N", 0.5, 0.3333, 0.2327], ["N", 0.6667, 0.6667, 0.2327], ["N", 0.8333, 1.0, 0.2327], ["N", 0.6667, 0.1667, 0.2327], ["N", 0.8333, 0.5, 0.2327], ["N", 0.0, 0.8333, 0.2327], ["N", 1.0, 0.3333, 0.2327], ["H", 0.3333, 1.0, 0.2542], ["H", 0.1667, 0.1667, 0.2542], ["H", 0.3333, 0.5, 0.2542], ["H", 0.5, 0.8333, 0.2542], ["H", 0.6667, 0.6667, 0.2542], ["H", 0.6667, 0.1667, 0.2542], ["H", 0.8333, 0.5, 0.2542], ["H", 0.0, 0.8333, 0.2542], ["H", 1.0, 0.3333, 0.2542], ["Ga", 0.9169, 0.1073, 0.8092], ["Ga", 0.0794, 0.0353, 0.7684], ["Ga", 0.3263, 0.8065, 0.9397], ["O", 0.865, 0.7242, 0.7193], ["N", 0.1081, 0.0803, 0.7271], ["O", 0.8662, 0.8926, 0.6812], ["O", 0.1367, 0.162, 0.6699], ["O", 0.6353, 0.1705, 0.6861], ["O", 0.8208, 0.1016, 0.6703], ["O", 0.6702, 0.3627, 0.9619], ["N", 0.8302, 0.1733, 0.9593], ["O", 0.468, 0.4716, 0.631], ["O", 0.5313, 0.3668, 0.8104], ["Ga", 0.7384, 0.1769, 0.7181], ["Ga", 0.5858, 0.3064, 0.677], ["Ga", 0.5775, 0.7015, 0.9222], ["Ga", 0.2157, 0.0704, 0.8241], ["O", 0.4808, 0.5212, 0.7799], ["O", 0.3724, 0.503, 0.6779], ["O", 0.7131, 0.7969, 0.759], ["Ga", 0.0035, 0.1832, 0.9436], ["O", 0.3184, 0.8242, 0.6688], ["Ga", 0.6058, 0.562, 0.8111], ["Si", 0.166, 0.2266, 0.8905], ["Ga", 0.705, 0.9987, 0.94], ["O", 0.6184, 0.2988, 0.8679], ["O", 0.3244, 0.2916, 0.8801], ["O", 0.0033, 0.288, 0.8193], ["Ga", 0.3165, 0.8942, 0.8406], ["O", 0.8669, 0.8494, 0.8599], ["O", 0.8887, 0.5588, 0.9187], ["O", 0.4464, 0.4619, 0.96], ["O", 0.1058, 0.0628, 0.9001], ["N", 0.6928, 0.3334, 0.6399], ["Ga", 0.8087, 0.3302, 0.9453], ["Ga", 0.8336, 0.7965, 0.6469], ["Ga", 0.7271, 0.9317, 0.6873], ["O", 0.2196, 0.3544, 0.7209], ["O", 0.941, 0.8184, 0.9165], ["O", 0.8597, 0.052, 0.9141], ["O", 0.4907, 0.251, 0.9209], ["Ga", 0.29, 0.4761, 0.9434], ["N", 0.6615, 0.5904, 0.9173], ["O", 0.1904, 0.671, 0.9145], ["O", 0.0202, 0.8505, 0.7666], ["O", 0.8655, 0.1997, 0.6253], ["Ga", 0.0312, 0.2065, 0.7309], ["O", 0.8049, 0.691, 0.8059], ["O", 0.6769, 0.7857, 0.6299], ["O", 0.6896, 0.2667, 0.7432], ["O", 0.9778, 0.4726, 0.962], ["Ga", 0.1588, 0.0167, 0.6494], ["Ga", 0.2963, 0.2286, 0.7156], ["O", 0.1099, 0.8885, 0.6795], ["N", 0.3698, 0.096, 0.8465], ["O", 0.6594, 0.1885, 0.8106], ["O", 0.9817, 0.9842, 0.6297], ["O", 0.0248, 0.016, 0.8151], ["O", 0.3166, 0.651, 0.9613], ["O", 0.5509, 0.8125, 0.6738], ["O", 0.7059, 0.4528, 0.7056], ["O", 0.6336, 0.9813, 0.771], ["Ga", 0.5528, 0.2328, 0.8303], ["O", 0.4337, 0.2853, 0.7412], ["O", 0.7225, 0.5238, 0.7606], ["O", 0.5609, 0.6499, 0.8364], ["O", 0.4161, 0.8819, 0.8126], ["O", 0.3991, 0.7032, 0.6305], ["Si", 0.0217, 0.3318, 0.8525], ["Ga", 0.4198, 0.1967, 0.8829], ["Ga", 0.5708, 0.4272, 0.9384], ["Si", 0.4075, 0.112, 0.942], ["O", 0.6938, 0.6281, 0.6697], ["O", 0.0309, 0.543, 0.6286], ["Ga", 0.1323, 0.7418, 0.6614], ["Si", 0.2948, 0.5165, 0.7068], ["Si", 0.4472, 0.8376, 0.6518], ["O", 0.9685, 0.5885, 0.6781], ["O", 0.3833, 0.5846, 0.9107], ["O", 0.7409, 0.9694, 0.8238], ["N", 0.6524, 0.8229, 0.9543], ["Ga", 0.0478, 0.6323, 0.9403], ["O", 0.7366, 0.0024, 0.7233], ["O", 0.5419, 0.9899, 0.6337], ["O", 0.0565, 0.2139, 0.866], ["O", 0.7364, 0.2449, 0.912], ["O", 0.4068, 0.2716, 0.6819], ["O", 0.6336, 0.8215, 0.8865], ["O", 0.1464, 0.311, 0.9166], ["Ga", 0.0053, 0.4876, 0.707], ["O", 0.9277, 0.5114, 0.7378], ["O", 0.6263, 0.0732, 0.8682], ["Ga", 0.3083, 0.3214, 0.6521], ["Si", 0.7597, 0.4321, 0.74], ["O", 0.3081, 0.1442, 0.962], ["Ga", 0.7133, 0.1641, 0.6493], ["Ga", 0.5259, 0.9078, 0.8853], ["O", 0.8623, 0.6658, 0.6283], ["Ga", 0.9118, 0.9427, 0.8947], ["N", 0.1637, 0.8171, 0.9571], ["Ga", 0.8411, 0.7148, 0.7651], ["Ga", 0.5245, 0.6384, 0.75], ["O", 0.8733, 0.3118, 0.8637], ["Ga", 0.9916, 0.1627, 0.6478], ["O", 0.0266, 0.0308, 0.9586], ["Ga", 0.4234, 0.3243, 0.7772], ["O", 0.2531, 0.1584, 0.7884], ["O", 0.8542, 0.6769, 0.9622], ["O", 0.3535, 0.794, 0.8687], ["O", 0.3766, 0.6284, 0.7315], ["O", 0.305, 0.0078, 0.9169], ["Ga", 0.5246, 0.6298, 0.6542], ["O", 0.311, 0.1641, 0.6307], ["O", 0.1556, 0.3174, 0.6299], ["Si", 0.7528, 0.9627, 0.7575], ["O", 0.1589, 0.8594, 0.6297], ["Si", 0.719, 0.6123, 0.7033], ["Si", 0.8273, 0.6597, 0.9285], ["Ga", 0.0049, 0.9046, 0.7077], ["Ga", 0.1189, 0.9522, 0.9364], ["Ga", 0.6885, 0.8157, 0.8492], ["O", 0.1352, 0.8679, 0.8304], ["O", 0.9347, 0.2857, 0.7139], ["O", 0.1758, 0.5455, 0.6948], ["Ga", 0.5975, 0.0046, 0.8076], ["O", 0.5036, 0.9091, 0.9229], ["N", 0.9254, 0.0861, 0.767], ["Ga", 0.8665, 0.5088, 0.6448], ["O", 0.5889, 0.6076, 0.7175], ["O", 0.1474, 0.3403, 0.9656], ["Si", 0.7217, 0.2354, 0.8786], ["Ga", 0.951, 0.8258, 0.8274], ["O", 0.1483, 0.4852, 0.8604], ["O", 0.4883, 0.054, 0.9616], ["Ga", 0.2614, 0.6126, 0.8857]]}, "structure_after_r2scan": {"lattice_angstrom": [[9.567, 5.524, 0.0], [-9.567, 5.524, 0.0], [0.0, 0.0, 47.397]], "sites_fractional": [["Ga", 0.0109, 0.5041, 0.5919], ["Ga", 0.1679, 0.8341, 0.5924], ["Ga", 0.0007, 0.9982, 0.5904], ["Ga", 0.1679, 0.3341, 0.592], ["Ga", 0.3417, 0.6699, 0.5929], ["Ga", 0.3333, 0.1652, 0.5928], ["Ga", 0.4992, 0.496, 0.593], ["Ga", 0.6704, 0.8279, 0.5925], ["Ga", 0.5068, 0.9987, 0.5928], ["Ga", 0.6691, 0.3339, 0.5967], ["Ga", 0.8382, 0.6645, 0.5902], ["Ga", 0.8407, 0.1719, 0.5885], ["N", 0.1774, 0.6732, 0.5787], ["N", 0.3398, 0.0007, 0.5798], ["N", 0.1677, 0.1658, 0.5781], ["N", 0.3357, 0.5015, 0.579], ["N", 0.5079, 0.8352, 0.5786], ["N", 0.5036, 0.3311, 0.5802], ["N", 0.6674, 0.6603, 0.5783], ["N", 0.8333, 0.9978, 0.5782], ["N", 0.6677, 0.169, 0.5798], ["N", 0.8349, 0.4947, 0.5792], ["N", 0.0024, 0.8333, 0.5774], ["N", 0.0077, 0.3391, 0.5768], ["Ga", 0.1686, 0.6678, 0.5375], ["Ga", 0.3343, 0.0001, 0.5379], ["Ga", 0.167, 0.1669, 0.5372], ["Ga", 0.3335, 0.5004, 0.5376], ["Ga", 0.5009, 0.8337, 0.5374], ["Ga", 0.5013, 0.3332, 0.5382], ["Ga", 0.6662, 0.6654, 0.5373], ["Ga", 0.8328, 0.9987, 0.5369], ["Ga", 0.6655, 0.1676, 0.5378], ["Ga", 0.8327, 0.4978, 0.5378], ["Ga", 0.0005, 0.8333, 0.5366], ["Ga", 0.0022, 0.3352, 0.5365], ["N", 0.0, 0.5, 0.5237], ["N", 0.1667, 0.8333, 0.5237], ["N", 0.0, 0.0, 0.5237], ["N", 0.1667, 0.3333, 0.5237], ["N", 0.3333, 0.6667, 0.5237], ["N", 0.3333, 0.1667, 0.5237], ["N", 0.5, 0.5, 0.5237], ["N", 0.6667, 0.8333, 0.5237], ["N", 0.5, 0.0, 0.5237], ["N", 0.6667, 0.3333, 0.5237], ["N", 0.8333, 0.6667, 0.5237], ["N", 0.8333, 0.1667, 0.5237], ["Ga", 0.0, 0.5, 0.4824], ["Ga", 0.1667, 0.8333, 0.4824], ["Ga", 0.0, 0.0, 0.4824], ["Ga", 0.1667, 0.3333, 0.4824], ["Ga", 0.3333, 0.6667, 0.4824], ["Ga", 0.3333, 0.1667, 0.4824], ["Ga", 0.5, 0.5, 0.4824], ["Ga", 0.6667, 0.8333, 0.4824], ["Ga", 0.5, 0.0, 0.4824], ["Ga", 0.6667, 0.3333, 0.4824], ["Ga", 0.8333, 0.6667, 0.4824], ["Ga", 0.8333, 0.1667, 0.4824], ["N", 0.1667, 0.6667, 0.4689], ["N", 0.3333, 1.0, 0.4689], ["N", 0.1667, 0.1667, 0.4689], ["N", 0.3333, 0.5, 0.4689], ["N", 0.5, 0.8333, 0.4689], ["N", 0.5, 0.3333, 0.4689], ["N", 0.6667, 0.6667, 0.4689], ["N", 0.8333, 1.0, 0.4689], ["N", 0.6667, 0.1667, 0.4689], ["N", 0.8333, 0.5, 0.4689], ["N", 0.0, 0.8333, 0.4689], ["N", 1.0, 0.3333, 0.4689], ["Ga", 0.1667, 0.6667, 0.4276], ["Ga", 0.3333, 1.0, 0.4276], ["Ga", 0.1667, 0.1667, 0.4276], ["Ga", 0.3333, 0.5, 0.4276], ["Ga", 0.5, 0.8333, 0.4276], ["Ga", 0.5, 0.3333, 0.4276], ["Ga", 0.6667, 0.6667, 0.4276], ["Ga", 0.8333, 1.0, 0.4276], ["Ga", 0.6667, 0.1667, 0.4276], ["Ga", 0.8333, 0.5, 0.4276], ["Ga", 0.0, 0.8333, 0.4276], ["Ga", 1.0, 0.3333, 0.4276], ["N", 0.0, 0.5, 0.4141], ["N", 0.1667, 0.8333, 0.4141], ["N", 0.0, 0.0, 0.4141], ["N", 0.1667, 0.3333, 0.4141], ["N", 0.3333, 0.6667, 0.4141], ["N", 0.3333, 0.1667, 0.4141], ["N", 0.5, 0.5, 0.4141], ["N", 0.6667, 0.8333, 0.4141], ["N", 0.5, 0.0, 0.4141], ["N", 0.6667, 0.3333, 0.4141], ["N", 0.8333, 0.6667, 0.4141], ["N", 0.8333, 0.1667, 0.4141], ["Ga", 0.0, 0.5, 0.3728], ["Ga", 0.1667, 0.8333, 0.3728], ["Ga", 0.0, 0.0, 0.3728], ["Ga", 0.1667, 0.3333, 0.3728], ["Ga", 0.3333, 0.6667, 0.3728], ["Ga", 0.3333, 0.1667, 0.3728], ["Ga", 0.5, 0.5, 0.3728], ["Ga", 0.6667, 0.8333, 0.3728], ["Ga", 0.5, 0.0, 0.3728], ["Ga", 0.6667, 0.3333, 0.3728], ["Ga", 0.8333, 0.6667, 0.3728], ["Ga", 0.8333, 0.1667, 0.3728], ["N", 0.1667, 0.6667, 0.3593], ["N", 0.3333, 1.0, 0.3593], ["N", 0.1667, 0.1667, 0.3593], ["N", 0.3333, 0.5, 0.3593], ["N", 0.5, 0.8333, 0.3593], ["N", 0.5, 0.3333, 0.3593], ["N", 0.6667, 0.6667, 0.3593], ["N", 0.8333, 1.0, 0.3593], ["N", 0.6667, 0.1667, 0.3593], ["N", 0.8333, 0.5, 0.3593], ["N", 0.0, 0.8333, 0.3593], ["N", 1.0, 0.3333, 0.3593], ["H", 0.3333, 1.0, 0.3378], ["H", 0.1667, 0.1667, 0.3378], ["H", 0.3333, 0.5, 0.3378], ["H", 0.5, 0.8333, 0.3378], ["H", 0.6667, 0.6667, 0.3378], ["H", 0.6667, 0.1667, 0.3378], ["H", 0.8333, 0.5, 0.3378], ["H", 0.0, 0.8333, 0.3378], ["H", 1.0, 0.3333, 0.3378], ["Ga", 0.9964, 0.496, 0.0017], ["Ga", 0.1623, 0.8306, 0.9982], ["Ga", 0.9998, 0.0025, 0.9985], ["Ga", 0.1626, 0.3349, 0.0038], ["Ga", 0.3307, 0.6682, 0.0007], ["Ga", 0.3259, 0.1643, 0.0013], ["Ga", 0.4907, 0.4964, 0.9998], ["Ga", 0.6614, 0.828, 0.9945], ["Ga", 0.4963, 0.0091, 0.0003], ["Ga", 0.6647, 0.3388, 0.0015], ["Ga", 0.832, 0.6682, 0.0003], ["Ga", 0.8305, 0.166, 0.0], ["N", 0.1625, 0.6656, 0.0135], ["N", 0.3261, 0.9974, 0.014], ["N", 0.1629, 0.1668, 0.0145], ["N", 0.3318, 0.5032, 0.0146], ["N", 0.4993, 0.8394, 0.0116], ["N", 0.4946, 0.3323, 0.0135], ["N", 0.6605, 0.6637, 0.0119], ["N", 0.829, 0.9957, 0.0117], ["N", 0.6653, 0.1709, 0.0136], ["N", 0.8325, 0.5028, 0.0144], ["N", 0.9996, 0.8367, 0.0128], ["N", 0.9936, 0.3308, 0.0154], ["Ga", 0.1662, 0.667, 0.0546], ["Ga", 0.3321, 0.9988, 0.0547], ["Ga", 0.1656, 0.1655, 0.0552], ["Ga", 0.3338, 0.5009, 0.0553], ["Ga", 0.501, 0.8346, 0.0535], ["Ga", 0.4991, 0.3333, 0.0548], ["Ga", 0.6657, 0.667, 0.0537], ["Ga", 0.8324, 0.9985, 0.0534], ["Ga", 0.6668, 0.167, 0.0547], ["Ga", 0.8334, 0.5007, 0.0551], ["Ga", 0.0007, 0.8344, 0.0541], ["Ga", 0.9983, 0.3327, 0.0556], ["N", 0.0, 0.5, 0.0683], ["N", 0.1667, 0.8333, 0.0683], ["N", 0.0, 0.0, 0.0683], ["N", 0.1667, 0.3333, 0.0683], ["N", 0.3333, 0.6667, 0.0683], ["N", 0.3333, 0.1667, 0.0683], ["N", 0.5, 0.5, 0.0683], ["N", 0.6667, 0.8333, 0.0683], ["N", 0.5, 0.0, 0.0683], ["N", 0.6667, 0.3333, 0.0683], ["N", 0.8333, 0.6667, 0.0683], ["N", 0.8333, 0.1667, 0.0683], ["Ga", 0.0, 0.5, 0.1096], ["Ga", 0.1667, 0.8333, 0.1096], ["Ga", 0.0, 0.0, 0.1096], ["Ga", 0.1667, 0.3333, 0.1096], ["Ga", 0.3333, 0.6667, 0.1096], ["Ga", 0.3333, 0.1667, 0.1096], ["Ga", 0.5, 0.5, 0.1096], ["Ga", 0.6667, 0.8333, 0.1096], ["Ga", 0.5, 0.0, 0.1096], ["Ga", 0.6667, 0.3333, 0.1096], ["Ga", 0.8333, 0.6667, 0.1096], ["Ga", 0.8333, 0.1667, 0.1096], ["N", 0.1667, 0.6667, 0.1231], ["N", 0.3333, 1.0, 0.1231], ["N", 0.1667, 0.1667, 0.1231], ["N", 0.3333, 0.5, 0.1231], ["N", 0.5, 0.8333, 0.1231], ["N", 0.5, 0.3333, 0.1231], ["N", 0.6667, 0.6667, 0.1231], ["N", 0.8333, 1.0, 0.1231], ["N", 0.6667, 0.1667, 0.1231], ["N", 0.8333, 0.5, 0.1231], ["N", 0.0, 0.8333, 0.1231], ["N", 1.0, 0.3333, 0.1231], ["Ga", 0.1667, 0.6667, 0.1644], ["Ga", 0.3333, 1.0, 0.1644], ["Ga", 0.1667, 0.1667, 0.1644], ["Ga", 0.3333, 0.5, 0.1644], ["Ga", 0.5, 0.8333, 0.1644], ["Ga", 0.5, 0.3333, 0.1644], ["Ga", 0.6667, 0.6667, 0.1644], ["Ga", 0.8333, 1.0, 0.1644], ["Ga", 0.6667, 0.1667, 0.1644], ["Ga", 0.8333, 0.5, 0.1644], ["Ga", 0.0, 0.8333, 0.1644], ["Ga", 1.0, 0.3333, 0.1644], ["N", 0.0, 0.5, 0.1779], ["N", 0.1667, 0.8333, 0.1779], ["N", 0.0, 0.0, 0.1779], ["N", 0.1667, 0.3333, 0.1779], ["N", 0.3333, 0.6667, 0.1779], ["N", 0.3333, 0.1667, 0.1779], ["N", 0.5, 0.5, 0.1779], ["N", 0.6667, 0.8333, 0.1779], ["N", 0.5, 0.0, 0.1779], ["N", 0.6667, 0.3333, 0.1779], ["N", 0.8333, 0.6667, 0.1779], ["N", 0.8333, 0.1667, 0.1779], ["Ga", 0.0, 0.5, 0.2192], ["Ga", 0.1667, 0.8333, 0.2192], ["Ga", 0.0, 0.0, 0.2192], ["Ga", 0.1667, 0.3333, 0.2192], ["Ga", 0.3333, 0.6667, 0.2192], ["Ga", 0.3333, 0.1667, 0.2192], ["Ga", 0.5, 0.5, 0.2192], ["Ga", 0.6667, 0.8333, 0.2192], ["Ga", 0.5, 0.0, 0.2192], ["Ga", 0.6667, 0.3333, 0.2192], ["Ga", 0.8333, 0.6667, 0.2192], ["Ga", 0.8333, 0.1667, 0.2192], ["N", 0.1667, 0.6667, 0.2327], ["N", 0.3333, 1.0, 0.2327], ["N", 0.1667, 0.1667, 0.2327], ["N", 0.3333, 0.5, 0.2327], ["N", 0.5, 0.8333, 0.2327], ["N", 0.5, 0.3333, 0.2327], ["N", 0.6667, 0.6667, 0.2327], ["N", 0.8333, 1.0, 0.2327], ["N", 0.6667, 0.1667, 0.2327], ["N", 0.8333, 0.5, 0.2327], ["N", 0.0, 0.8333, 0.2327], ["N", 1.0, 0.3333, 0.2327], ["H", 0.3333, 1.0, 0.2542], ["H", 0.1667, 0.1667, 0.2542], ["H", 0.3333, 0.5, 0.2542], ["H", 0.5, 0.8333, 0.2542], ["H", 0.6667, 0.6667, 0.2542], ["H", 0.6667, 0.1667, 0.2542], ["H", 0.8333, 0.5, 0.2542], ["H", 0.0, 0.8333, 0.2542], ["H", 1.0, 0.3333, 0.2542], ["Ga", 0.9184, 0.1096, 0.8099], ["Ga", 0.081, 0.0377, 0.7695], ["Ga", 0.329, 0.8085, 0.9397], ["O", 0.8654, 0.7279, 0.7203], ["N", 0.1096, 0.0834, 0.7283], ["O", 0.8682, 0.8955, 0.6821], ["O", 0.1385, 0.1642, 0.6706], ["O", 0.6388, 0.1757, 0.6871], ["O", 0.8232, 0.1044, 0.6714], ["O", 0.6744, 0.3661, 0.9622], ["N", 0.8338, 0.176, 0.9597], ["O", 0.4689, 0.4742, 0.6317], ["O", 0.5323, 0.3687, 0.8116], ["Ga", 0.7404, 0.1798, 0.7191], ["Ga", 0.588, 0.3103, 0.6777], ["Ga", 0.5818, 0.7054, 0.9227], ["Ga", 0.2168, 0.071, 0.8249], ["O", 0.4818, 0.5243, 0.781], ["O", 0.3734, 0.5058, 0.6788], ["O", 0.7142, 0.7996, 0.76], ["Ga", 0.0071, 0.1868, 0.9437], ["O", 0.3208, 0.8276, 0.6696], ["Ga", 0.6069, 0.564, 0.8122], ["Si", 0.1693, 0.2297, 0.8906], ["Ga", 0.7086, 0.0017, 0.9403], ["O", 0.6218, 0.3016, 0.8685], ["O", 0.3278, 0.2947, 0.8804], ["O", 0.0057, 0.2906, 0.8196], ["Ga", 0.3172, 0.8962, 0.8416], ["O", 0.8698, 0.8519, 0.8606], ["O", 0.892, 0.5616, 0.919], ["O", 0.4497, 0.4651, 0.9604], ["O", 0.1095, 0.0666, 0.9006], ["N", 0.6957, 0.3361, 0.6407], ["Ga", 0.8123, 0.3324, 0.9456], ["Ga", 0.8339, 0.7984, 0.6478], ["Ga", 0.7289, 0.9339, 0.688], ["O", 0.2211, 0.3579, 0.7218], ["O", 0.9447, 0.8218, 0.9172], ["O", 0.863, 0.0547, 0.9145], ["O", 0.494, 0.2552, 0.9214], ["Ga", 0.2934, 0.4791, 0.9437], ["N", 0.665, 0.5939, 0.9178], ["O", 0.1934, 0.6727, 0.9147], ["O", 0.0203, 0.8528, 0.7678], ["O", 0.8666, 0.2012, 0.6261], ["Ga", 0.033, 0.2093, 0.7319], ["O", 0.8061, 0.6922, 0.8069], ["O", 0.6777, 0.7876, 0.6306], ["O", 0.6927, 0.2696, 0.7443], ["O", 0.9806, 0.4762, 0.9623], ["Ga", 0.1596, 0.0184, 0.6501], ["Ga", 0.2976, 0.2318, 0.7166], ["O", 0.1118, 0.8918, 0.6805], ["N", 0.371, 0.0979, 0.8474], ["O", 0.6613, 0.1912, 0.8112], ["O", 0.9825, 0.9857, 0.6305], ["O", 0.0257, 0.0181, 0.8163], ["O", 0.3191, 0.6535, 0.9617], ["O", 0.5524, 0.8152, 0.6744], ["O", 0.7076, 0.456, 0.7065], ["O", 0.6347, 0.984, 0.7715], ["Ga", 0.5541, 0.2341, 0.8312], ["O", 0.4337, 0.2884, 0.7424], ["O", 0.7242, 0.5259, 0.7614], ["O", 0.5641, 0.6514, 0.8379], ["O", 0.4175, 0.8853, 0.8136], ["O", 0.3991, 0.705, 0.6312], ["Si", 0.0248, 0.3343, 0.8527], ["Ga", 0.4231, 0.2002, 0.8836], ["Ga", 0.5747, 0.431, 0.9389], ["Si", 0.4106, 0.1157, 0.9423], ["O", 0.6938, 0.6309, 0.6707], ["O", 0.032, 0.5436, 0.6294], ["Ga", 0.1346, 0.7459, 0.6622], ["Si", 0.2965, 0.5199, 0.7078], ["Si", 0.4487, 0.8399, 0.6524], ["O", 0.971, 0.592, 0.6788], ["O", 0.3872, 0.5882, 0.9111], ["O", 0.7423, 0.9719, 0.8244], ["N", 0.6567, 0.8264, 0.9549], ["Ga", 0.0516, 0.6355, 0.9404], ["O", 0.7378, 0.0049, 0.724], ["O", 0.5435, 0.9919, 0.6343], ["O", 0.0596, 0.2165, 0.8662], ["O", 0.74, 0.247, 0.9124], ["O", 0.4095, 0.2759, 0.6829], ["O", 0.6377, 0.8253, 0.8872], ["O", 0.1499, 0.3148, 0.9166], ["Ga", 0.0076, 0.4912, 0.7079], ["O", 0.9302, 0.5154, 0.7386], ["O", 0.6295, 0.0758, 0.8686], ["Ga", 0.31, 0.324, 0.653], ["Si", 0.7622, 0.4349, 0.7408], ["O", 0.3106, 0.1466, 0.9624], ["Ga", 0.7154, 0.1663, 0.6503], ["Ga", 0.5291, 0.9106, 0.8858], ["O", 0.8629, 0.6681, 0.6292], ["Ga", 0.9155, 0.9457, 0.8953], ["N", 0.1673, 0.8196, 0.9574], ["Ga", 0.8417, 0.7169, 0.7662], ["Ga", 0.5253, 0.6405, 0.751], ["O", 0.8766, 0.3143, 0.8641], ["Ga", 0.9928, 0.1639, 0.6486], ["O", 0.0314, 0.0351, 0.9591], ["Ga", 0.4241, 0.3275, 0.7785], ["O", 0.2542, 0.1615, 0.7895], ["O", 0.8573, 0.6792, 0.9627], ["O", 0.3561, 0.7968, 0.8694], ["O", 0.378, 0.6316, 0.7324], ["O", 0.3088, 0.0117, 0.9172], ["Ga", 0.5252, 0.6319, 0.655], ["O", 0.3114, 0.1661, 0.6314], ["O", 0.1567, 0.3184, 0.6306], ["Si", 0.7541, 0.9655, 0.7582], ["O", 0.1609, 0.8617, 0.6303], ["Si", 0.7198, 0.6152, 0.7042], ["Si", 0.8308, 0.6627, 0.9289], ["Ga", 0.0069, 0.9082, 0.7087], ["Ga", 0.123, 0.9555, 0.9367], ["Ga", 0.6919, 0.8187, 0.85], ["O", 0.1361, 0.8691, 0.8315], ["O", 0.9364, 0.2894, 0.7152], ["O", 0.1778, 0.5494, 0.6958], ["Ga", 0.5986, 0.0072, 0.8082], ["O", 0.5066, 0.9134, 0.9234], ["N", 0.9267, 0.0883, 0.7677], ["Ga", 0.8688, 0.512, 0.6455], ["O", 0.5894, 0.6088, 0.7186], ["O", 0.1512, 0.343, 0.9659], ["Si", 0.725, 0.2379, 0.879], ["Ga", 0.9525, 0.8273, 0.8283], ["O", 0.1513, 0.4877, 0.8607], ["O", 0.4902, 0.057, 0.962], ["Ga", 0.2651, 0.6149, 0.886]]}, "definitions": "The barrier for holes is the channel's valence edge less the insulator's, and that for electrons is the insulator's conduction edge less the channel's. By our own rule, the glass's valence edge passes over one filled level for every 20 anions, which in oxides usually puts it 0.2 to 0.7 eV under the highest, and with nitrogen can put it further. Its conduction edge passes over up to as many empty levels that are spread over fewer than ten atoms.", "run_times": ["r²SCAN and HSE06 on the channel's crystal (4 atoms): 11 s on 16 vCPUs (Intel Xeon).", "melt, quench and vibrations of the glass with PET-MAD, 6 runs (126 atoms): 2,310 to 6,948 s each on 4 vCPUs (AMD EPYC).", "r²SCAN relaxation of the glass in the DFT code, 6 runs (126 atoms): 260 to 411 s each on 16 vCPUs (Intel Xeon).", "levels of the glass in the DFT code, once with HSE06 and twice with dielectric-dependent PBE0, 6 runs (126 atoms): 639 to 1,216 s each on 16 vCPUs (Intel Xeon).", "melt and quench of the insulator on the channel with PET-MAD, 10 runs (303 atoms): 795 to 1,922 s each on 16 vCPUs (AMD EPYC, Intel Xeon).", "r²SCAN relaxation of the stack in the DFT code, 10 runs (393 atoms): 368 to 1,239 s each on 16 vCPUs (Intel Xeon)."]}